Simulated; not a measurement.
{"formula": "Ni3Ga2Al", "space_group": "P-3m1", "property": "relaxed structure and formation energy", "method": {"name": "r²SCAN", "program": "dft", "known_error": "On alloys and other crystals with few anions or none in our tests, it missed measured formation enthalpies by 0.05 eV per atom and volumes by 1.5% on average. Its competing phases and elements may have used any of our builds. Put on one zero, their energies agreed within 0.13 meV per atom in nine of ten, but about one magnetic run in fifty ended in another state."}, "notes": ["A learned potential took the relaxation's first steps, and DFT finished it. No distortion of lower symmetry was looked for, except any that an order of spins or orbitals brings, so the crystal may be unstable against one.", "The hull is built from a list of measured and predicted phases of these elements, in the same method. Most of those were relaxed by a learned potential and then loosely by DFT, which in a few left the potential's cell as it was.", "In our tests the cohesive energies of 22 transition metals missed by 0.4 eV per atom on average, and a compound carries its elements' errors in proportion.", "The states at the Fermi level are averaged over about 0.1 eV.", "A label such as Ni1 counts that element's sites, in the structure's order.", "The formation energy is relative to ferromagnetic fcc Ni, α-Ga and fcc Al.", "Our list of phases has no other structure of this formula, so none was compared."], "values": {"formation_energy_eV_per_atom": -0.469, "energy_above_hull_meV_per_atom": 24, "cohesive_energy_eV_per_atom": 4.34, "band_gap_eV": 0.0, "states_at_fermi_level_per_eV_per_atom": 0.41, "unenhanced_sommerfeld_coefficient_mJ_per_K2_per_mol_of_atoms": 0.97, "density_g_per_cm3": 8.0, "volume_Å3_per_atom": 11.85, "magnetic_order": "none", "dimensions_of_bonding": 3, "is_polar": false, "nearest_neighbours_Å": {"Ni–Ga": 2.47, "Ni–Al": 2.49}, "neighbours": {"Ni1": "2 Al at 2.49 Å, 6 Ga at 2.50 Å and 6 Ni at 2.86 Å", "Ni2": "5 Ga (3 at 2.47, 1 at 2.48 and 1 at 2.50 Å), 3 Al at 2.49 Å and 6 Ni (3 at 2.86 and 3 at 2.90 Å)", "Ga": "8 Ni (3 at 2.47, 1 at 2.48 and 4 at 2.50 Å), 3 Al at 2.86 Å and 3 Ga at 2.91 Å", "Al": "8 Ni at 2.49 Å and 6 Ga at 2.86 Å"}, "lowest_mixture_of_other_formulas": [{"formula": "NiGa", "space_group": "P6/mmm", "share_of_atoms": 0.667, "formation_energy_eV_per_atom": -0.402, "structure_is_by_analogy": true}, {"formula": "NiAl", "space_group": "Pm-3m", "share_of_atoms": 0.333, "formation_energy_eV_per_atom": -0.676, "structure_is_from": "the Materials Project"}], "energy_above_that_mixture_meV_per_atom": 24}, "structure": {"cell": {"a": 4.061, "c": 4.976}, "sites": [["Ni", "1a", 0, 0, 0], ["Ni", "2d", "1/3", "2/3", 0.3293], ["Ga", "2d", "1/3", "2/3", 0.8275], ["Al", "1b", 0, 0, 0.5]], "relaxed_in": "r²SCAN", "before_relaxation": {"source": "a calculated one from the Alexandria database", "space_group": "P-3m1", "cell": {"a": 4.123, "c": 5.011}, "sites": [["Ni", "1a", 0, 0, 0], ["Ni", "2d", "1/3", "2/3", 0.33], ["Ga", "2d", "1/3", "2/3", 0.8275], ["Al", "1b", 0, 0, 0.5]]}}, "notes_on_the_results": {"notes": ["The NiGa in the mixture lies 41 meV per atom below a measured form, which is in space group Pm-3m (COD 1523760).", "The relaxed crystal is itself among the listed phases, one from Alexandria.", "No lower state came from starting with parallel spins."]}, "run_times": {"relaxation_and_ground_state": ["The learned potential PET-OMat, first guess at the structure, which DFT may not use (6 atoms): 9 s on 4 vCPUs (AMD EPYC).", "r²SCAN single point, 5 runs (6 atoms): from 5 s (525 k-points, light settings) to 10 s (525 k-points, spin-polarised, light settings) on 4 vCPUs (AMD EPYC), summing to 39 s.", "r²SCAN relaxation (6 atoms, 486 k-points, 6 steps): 11 s on 4 vCPUs (AMD EPYC).", "r²SCAN single point with band energies (6 atoms, 800 k-points, bands at 359 k-points): 15 s on 4 vCPUs (AMD EPYC).", "Together these used 4.9 vCPU-minutes."]}}